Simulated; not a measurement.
{"material": "amorphous Nb₃₃Al₂₉Ti₂₀Ge₁₈ oxide", "nominal_atomic_percent": {"Al": 9.6, "Ge": 5.96, "Nb": 10.93, "O": 66.89, "Ti": 6.62}, "how_its_cells_were_made": "The learned potential PET-MAD-S 1.6 cooled 6 melts of about 100 atoms (starting temperature 3700 to 4100 K) at 81 to 90 K/ps, with its pressure corrected to DFT's, to 45% of their starting temperature, and then to 300 K in a few ps. VASP, in r²SCAN+rVV10 without spin, then relaxed each glass's atoms and volume at 0 K. Springs kept the hot anions from pairing. So fast a quench leaves more disorder than a real glass has, and the composition may really crystallise or unmix.", "cell": "Number 4 of 6. One cell's values scatter about the glass's.", "atoms_in_the_cell": {"Al": 10, "Ge": 6, "Nb": 12, "O": 69, "Ti": 6}, "structure": {"method": "A learned potential's quench, last relaxed in r²SCAN+rVV10 by our DFT code.", "cubic_cell_side_angstrom": 10.941, "positions_angstrom": {"Al": [[10.64, 8.25, 1.64], [10.33, 10.79, 10.58], [2.27, 5.52, 4.16], [7.48, 5.67, 0.73], [9.29, 2.96, 6.37], [9.56, 7.73, 7.92], [8.84, 2.58, 1.01], [4.34, 5.73, 0.17], [9.95, 10.72, 7.07], [9.4, 5.74, 5.58]], "Ge": [[7.46, 8.37, 4.71], [8.07, 8.68, 10.74], [4.26, 10.31, 1.73], [2.61, 9.97, 5.04], [2.21, 8.33, 2.66], [10.42, 8.85, 4.93]], "Nb": [[0.95, 1.47, 1.94], [3.18, 2.44, 4.7], [1.48, 7.23, 6.74], [10.32, 5.01, 2.15], [7.59, 5.0, 8.2], [5.22, 6.82, 3.08], [2.88, 1.02, 10.49], [1.89, 1.13, 7.57], [5.71, 10.81, 5.43], [9.13, 0.67, 3.89], [8.53, 1.6, 9.0], [4.9, 7.59, 8.31]], "O": [[4.27, 10.29, 10.88], [5.65, 10.88, 2.54], [6.15, 3.84, 8.69], [0.48, 4.83, 0.43], [9.64, 1.48, 10.74], [8.86, 3.36, 8.21], [8.03, 5.54, 9.85], [3.31, 4.57, 10.38], [2.7, 2.92, 6.51], [7.03, 10.11, 10.75], [6.8, 9.33, 6.02], [8.9, 1.24, 7.01], [3.25, 7.55, 7.34], [10.43, 10.71, 5.17], [6.21, 8.42, 3.49], [6.77, 5.85, 2.51], [8.84, 9.21, 3.99], [4.46, 7.08, 9.98], [3.07, 0.71, 1.57], [8.12, 1.54, 2.26], [1.9, 2.56, 0.61], [9.59, 10.82, 8.95], [6.18, 6.43, 7.73], [0.71, 10.72, 7.58], [4.04, 6.06, 1.83], [4.24, 9.52, 5.24], [3.35, 4.14, 4.08], [3.96, 8.61, 2.1], [10.48, 4.35, 6.08], [7.31, 0.6, 4.48], [0.89, 5.19, 3.2], [2.27, 10.03, 3.35], [8.53, 8.27, 9.16], [6.6, 3.33, 3.8], [1.72, 1.98, 3.59], [10.54, 2.84, 1.91], [1.99, 2.29, 9.21], [10.48, 0.3, 2.46], [6.87, 0.92, 8.76], [9.8, 6.72, 1.6], [5.9, 4.91, 0.19], [5.25, 0.74, 6.84], [2.5, 0.62, 5.73], [1.04, 0.17, 0.15], [7.95, 4.29, 6.0], [7.25, 7.45, 0.64], [9.57, 9.01, 6.68], [4.72, 1.49, 4.28], [9.54, 2.21, 4.69], [8.61, 4.34, 1.24], [0.26, 8.49, 3.32], [1.9, 5.52, 5.94], [9.01, 6.18, 7.36], [5.63, 2.53, 1.37], [2.93, 0.06, 8.82], [7.95, 6.78, 5.07], [9.16, 5.02, 3.8], [9.67, 9.32, 0.51], [1.4, 8.92, 5.76], [0.33, 2.3, 7.23], [5.42, 5.86, 4.62], [1.38, 8.13, 1.15], [4.67, 1.7, 10.06], [0.39, 7.49, 8.16], [5.52, 9.33, 8.52], [1.15, 4.78, 8.54], [7.58, 2.61, 10.56], [10.72, 7.08, 5.47], [2.82, 7.18, 3.9]], "Ti": [[1.09, 3.99, 6.99], [1.62, 4.05, 10.27], [7.17, 4.89, 4.26], [5.85, 3.16, 10.42], [6.27, 1.76, 2.77], [5.71, 10.72, 9.69]]}}, "density": {"method": "The volume that VASP's r²SCAN+rVV10 gave after the learned potential's quench.", "known_error": "It was 4% from the measured density (root mean square) in 45 oxide glasses and dense films.", "g_per_cm3": 4.07}, "thermal_conductivity": {"method": "Calculated by the harmonic theory of Allen and Feldman, in r²SCAN+rVV10 without spin, by our plane-wave PAW DFT code. That relaxed the cell's atoms again at its volume, to 0.003 eV/Å, and found its force constants by perturbation theory, at 500 eV and Γ. They were interpolated to 4×4×4 wavevectors, with the long-ranged forces of the Born charges. A mode's diffusivity sums its couplings to the others by the heat flux, and we gave that sum's delta function a Gaussian's standard deviation of 1.2 meV, which is four spacings of the lower half of the modes. The modes have Bose–Einstein statistics, and the structure is frozen at every temperature. Anharmonicity, the long free paths of sound waves, any electrons' heat and a film's interfaces are left out.", "known_error": "It usually reads low, and it failed its check on films. For about 55 bulk oxide glasses at room temperature, it gave a median 0.8 of the measured value, and 0.65 to 1.1 for eight in ten. About a quarter of those were measured as diffusivities, which we multiplied by our own heat capacities. For 19 oxide and nitride films the median was 0.8 too, but that range was 0.5 to 1.6, and it predicted the changes between one laboratory's films no better than assuming none. In–Zn and In–Ga–Zn oxides read 0.45 to 0.75, and no oxide of Hf or Zr could be checked. Other temperatures are nearly unchecked, and the cold values can be much lower still, as Si₃N₄'s was at 100 K.", "cautions": ["Some of these results are doubtful; see the notes after them."], "at_300_k_w_per_m_k": 0.914, "along_x_y_and_z_at_300_k_w_per_m_k": [0.899, 0.901, 0.941], "by_temperature_w_per_m_k": {"100 K": 0.434, "150 K": 0.613, "200 K": 0.745, "250 K": 0.842, "300 K": 0.914, "400 K": 1.01, "500 K": 1.06, "600 K": 1.1}, "notes_on_the_results": {"cautions": ["In this cell, some interpolated modes away from Γ are imaginary, and are left out."]}}, "dielectric_response": {"method": "Perturbation theory in r²SCAN+rVV10 by our DFT code, on a shifted 2×2×2 mesh, with the ions' part from the harmonic modes at Γ. One soft mode can dominate that part in a cell.", "known_error": "These weren't themselves checked against measurements. In 356 oxide cells both constants were a median 2% above those of a method in VASP, whose static constant erred by about 25% against measured oxides. That one was 1.6 to 1.8 times too high for five of nine films with much La or Zr, and only 0.4 to 0.6 of the four highest measured constants, those of Nb₂O₅, SrTa₂O₆, LaLuO₃ and a bismuth borate.", "electronic_dielectric_constant": 3.95, "static_dielectric_constant": 20.5, "mean_born_charges_e": {"Al": 3.18, "Ge": 3.7, "Nb": 5.62, "O": -2.18, "Ti": 4.84}}, "run_times": ["r²SCAN+rVV10 relaxation, perturbation theory with a field and Allen–Feldman sums in our DFT code (103 atoms): 538 s on 16 vCPUs (AMD EPYC)."]}